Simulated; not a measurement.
{"fragment": "SiH4", "formula": "SiH4", "covered_by": "F*, 9 in the cell, or 5.7 a nm²", "face": "PtSi(011)", "about": "Part of a network of reactions for the thermal atomic layer deposition of PtSi on itself. The slab was cut from the crystal at rev-vdW-DF2's lattice (a = 5.657, b = 3.626, c = 5.967 Å), and is 8.2 Å thick, with its lowest 50% of atoms held and Si outermost. In rev-vdW-DF2 it had the lowest surface energy of 37 endings of 9 low-index faces that aren't polar, each in its smallest cell, at chemical potentials midway between those of the film's equilibria with its two neighbouring solids. In rev-vdW-DF2's tests of this slab with Cl, CO and an adatom, a finer k-mesh than the energies' moved an energy of adsorption by up to 0.02 eV (1.4%), and more held layers by 0.11 eV (9.7%), where the percentages are of those energies' mean size.", "method": "Plane-wave PAW DFT in our DFT code. rev-vdW-DF2 made the structures and vibrations, from starts that learned potentials proposed, and r²SCAN+rVV10, optB88-vdW and RPBE are single points on those structures. optB88-vdW is close kin to rev-vdW-DF2, so their agreement shows little. RPBE has no dispersion, so it binds large fragments too weakly, to the slab and to each other. A star marks what is adsorbed. Energies are electronic, with no zero-point energy unless they say so. PET-MAD ran with D3 dispersion. The slab is Pt48Si48, with its lowest 48 atoms held, in a cell of 1.58 nm² by 25 Å, with a dipole correction. Its k-mesh is 2×2 shifted for structures and 2×2 shifted for energies, which are extrapolated from a Gaussian smearing of 0.2 eV. Each energy had a search for lower electronic states. rev-vdW-DF2's also tested for a magnet, and the other methods have spin only where it found one. In a bond or a structure the slab's atoms are marked (s) and the layer's (l), and z is from the slab's highest atom under the layer alone. Atoms count as bonded within 1.22 times the sum of their covalent radii plus 0.1 Å, and hollows of different stacking aren't told apart. Wavenumbers are with the slab held still, so by the reduced mass the stretch of a bond to one of its atoms is too low, by up to about half where that atom is much the lighter. The layer is held still too, so the stretch of a heavy atom's bond to one of its light atoms can be several times too low. The layer's copies are spectators, and whatever the equation names is added to them. Every structure has that same count, which stay whole on the slab but are arranged anew, and its energy is taken against the layer alone, as its own search arranged it, which needn't be the lowest way. What is added can squeeze the spectators into the rest of a small cell, which can cost more than on a wide face at this coverage. Only a metal atom that is added, bare or in a complex, may bond to spectators, and not if one of its ligands is their like. Any other bond to one counts as another species, and so as another step. Whether such a layer would form, or last at a process's temperature, isn't tested here.", "the_layer_alone_in_rev-vdW-DF2": {"copies_by_their_bonds": {"F to 1 Si": 9}, "it_rebuilds_the_face": "It moves atoms of the slab by up to about 0.8 Å."}, "known_errors": ["Against 9 binding energies of H, O and small molecules on Ru, Rh and Ir, derived from measurements, the mean absolute error was 0.33 eV (29% of the mean size) in rev-vdW-DF2, 0.49 (43%) in r²SCAN+rVV10, 0.33 (29%) in optB88-vdW and 0.29 (25%) in RPBE. In rev-vdW-DF2, all of them were too strong. RPBE's error is mostly that of NH₃ and two alkanes, which it binds too weakly or not at all. In rev-vdW-DF2, 7 differences between them of over 0.2 eV (0.61 on average) were 25% off, and 100% had the right sign. So rev-vdW-DF2 missed our pass mark (0.2 eV and 25%, with differences under 50% off and 85% right in sign). Trends between faces are barely tested. No measured case had a halogen, a precursor or a large ligand, or was on Mo or a compound.", "That check is of clean faces. Among spectators only two values were checked, water's binding among O on Ru and CO's barrier to burning among O on Rh (with 0.44 of a layer, against the measured 0.5), and the mean absolute error was 0.18 eV (20% of the mean size) in rev-vdW-DF2, 0.33 (37%) in r²SCAN+rVV10, 0.18 (21%) in optB88-vdW and 0.27 (30%) in RPBE. These are too few for a pass.", "A lower arrangement may exist. A fragment that is no step's reactant has seldom had such a start.", "Of 161 random states and tops on covered faces, a search twice as long from another seed found one lower by over 0.1 eV for 29 (18%), by 1.12 eV at most, and only a higher one for 25. It found one for 1 of the 2 that had none.", "In 14 random cases with no spin in the narrower cells, VASP's r²SCAN+rVV10 gave the saddles' heights over their two ends within 0.008 eV of this program's on average (1.0% of their mean size), and 0.04 eV at worst."], "search": "The learned potential PET-MAD relaxed 112 starts, and then 64 changes to the lowest. The starts brought the free molecule down onto the layer or into a hole in it, or took its poses from the clean face, so a lower form may lie behind a barrier. Some were set aside, as one of the slab's atoms left its site (33 starts); a spectator rose out of contact with the slab (19 starts). Another learned potential relaxed the lowest again. DFT relaxed 5 of the proposed structures.", "reaction": "SiH4(g) → SiH4*", "its_energy_eV": {"covered": {"rev-vdW-DF2": -0.25, "r²SCAN+rVV10": -0.29, "optB88-vdW": -0.32, "RPBE": 0.21, "range": "0.53 eV, 198% of their mean size (0.07 eV without RPBE)", "signs": "differ, but only by RPBE's"}, "clean": {"rev-vdW-DF2": -0.22, "r²SCAN+rVV10": -0.24, "optB88-vdW": -0.28, "RPBE": 0.13}}, "rise_from_the_clean_face_eV": {"rev-vdW-DF2": -0.03, "r²SCAN+rVV10": -0.05, "optB88-vdW": -0.04, "RPBE": 0.09, "range": "0.14 eV, of values near zero (0.02 eV without RPBE)", "signs": "differ, but only by RPBE's"}, "in_rev-vdW-DF2": {"bonded": "no bond to the slab", "bonded_on_the_clean_face": "no bond to the slab", "bonds_to_the_slab_Å": "none, and the nearest contact is 2.73 Å", "own_bonds_Å": {"Si1–H2": 1.49, "Si1–H3": 1.49, "Si1–H4": 1.51, "Si1–H5": 1.49}, "bader_charge_e": 0.05, "bader_charges_e": {"Si1": 2.62, "H2": -0.65, "H3": -0.64, "H4": -0.64, "H5": -0.64}, "work_function_eV": {"the_layer_alone": 6.22, "with_it": 6.08}, "wavenumbers_cm-1": "42 58 69 129 200 253 867 884 886 932 945 2040 2170 2191 2200", "to_the_nearest_spectators_Å": ["H2–F(l) 3.12", "Si1–F(l) 3.23", "Si1–F(l) 3.34"], "structure_Å": "Si1 0.00 0.00 2.62; H2 -0.71 -1.31 2.51; H3 -0.86 1.00 3.30; H4 0.30 0.47 1.22; H5 1.29 -0.16 3.35; F(l) -0.77 -4.09 1.11; F(l) 2.17 -1.84 1.10; F(l) -2.71 1.24 1.10"}, "doubts": ["Some of these results are doubtful; see the notes after them."], "notes_on_the_results": {"doubts": ["SiH4*, with the layer, moves an atom of the slab by about 1.7 Å, so it doesn't simply lie on the face as that was cut.", "On PET-MAD 22 of 112 starts of SiH4* broke up, so it may split where it reaches the slab, as most of those starts put it in a ready hole in the layer. Its state is only the lowest that stayed whole."]}, "run_times": ["a search for a fragment's layers with the learned potential PET-MAD (120 atoms): 4,439 s on 16 vCPUs (AMD EPYC).", "anneals by molecular dynamics, and relaxations with a learned potential, and not DFT (105 atoms): 103 s on one shared H100.", "relaxations with a learned potential, and not DFT, 2 runs (105 to 110 atoms): 1 s each on one shared H100.", "rev-vdW-DF2 relaxation of a slab in our DFT code, 8 runs (105 to 110 atoms): 96 to 576 s each on 16 vCPUs (AMD EPYC, Intel Xeon).", "rev-vdW-DF2 single point on a slab in our DFT code, with a search for lower electronic states, 5 runs (105 to 110 atoms): 29 to 464 s each on 16 vCPUs (AMD EPYC, Intel Xeon).", "a search for a fragment's poses with the learned potential PET-MAD (101 atoms): 230 s on 16 vCPUs (Intel Xeon).", "a search for a fragment's poses among spectators with the learned potential PET-MAD (110 atoms): 990 s on 16 vCPUs (Intel Xeon).", "r²SCAN+rVV10 single point on a slab in our DFT code, with a search for lower electronic states, 3 runs (105 to 110 atoms): 167 to 259 s each on 16 vCPUs (AMD EPYC, Intel Xeon).", "optB88-vdW single point on a slab in our DFT code, with a search for lower electronic states, 3 runs (105 to 110 atoms): 41 to 97 s each on 16 vCPUs (AMD EPYC, Intel Xeon).", "RPBE single point on a slab in our DFT code, with a search for lower electronic states, 3 runs (105 to 110 atoms): 40 to 90 s each on 16 vCPUs (AMD EPYC, Intel Xeon).", "rev-vdW-DF2 force constants of an adsorbate by finite differences in our DFT code (110 atoms): 387 s on 16 vCPUs (AMD EPYC)."]}